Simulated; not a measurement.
{"formula": "ScAu5", "space_group": "P-62m", "property": "optical response and colour of a metal", "method": {"name": "r²SCAN", "program": "dft", "known_error": "In our tests on 21 metals, its reflectance near 633 nm missed the measured one by 4 percentage points in the median, but by 19 to 28 in copper, TiN and AuAl₂, and in an earlier test by 38 in VN."}, "notes": ["The spectrum is that of independent particles, without local fields or spin–orbit coupling. The free electrons' damping isn't calculated, but taken as 0.1 eV. The transitions between bands are smeared by 0.1 eV, and their lifetimes, which would smooth peaks and dips, are left out.", "A reflectance is a flat surface's at normal incidence, and the colour is that of its mirror reflection in daylight. They and ε are means over polarisations. The film is free-standing and has that mean ε, and the sunlight is AM1.5G. The sphere is far smaller than the wavelength, and a value for a range is a mean over photon energy. The dip is the lowest clear local minimum from 390 to 750 nm, and its place is only rough.", "r²SCAN puts the filled d bands of Au too high, so any transitions from them begin too low, in a true metal by some tenths of an eV.", "The lowest plasmon is taken as the first energy at which ε₁ rises through zero with an ε₂ under 2, or under 5 if that zero is sharp. The strongest peak of energy loss can lie far higher. Over 8 eV ε₁ often grazes zero, so the plasmon can be many eV wide, and another zero could have counted. Its energy hasn't been tested against measurement."], "values": {"unscreened_plasma_energy_of_free_electrons_eV": 5.56, "least_unscreened_plasma_energy_over_polarisations_eV": 4.92, "polarisation_of_plasmon_and_onset": "along c", "lowest_plasmon_eV": 10.02, "interband_onset_eV": null, "reflectance_percent": {"450 nm": 45, "550 nm": 46, "633 nm": 47, "650 nm": 48}, "permittivity_at_633_nm": {"ε1": 0.59, "ε2": 14}, "dip_in_reflectance": {"wavelength_nm": 490, "reflectance_percent": 40}, "interband_ε2": {"0.5 eV": 72, "0.75 eV": 34, "1 eV": 23, "1.25 eV": 13, "1.5 eV": 11, "2 eV": 14, "3 eV": 16, "5 eV": 7.1}, "colour_CIELAB": {"L*": 73, "a*": 3, "b*": 1, "C*": 3}, "sunlight_absorbed_by_an_opaque_piece_percent": 40, "daylight_through_a_10_nm_film_percent": 33, "width_of_hyperbolic_range_eV": 0.0, "absorption_of_a_small_sphere_in_water_um2_per_um3": {"400 to 700 nm": 16, "700 to 1350 nm": 7.5}, "mean_interband_ε2_from_800_to_2500_nm": 26}, "structure": {"cell": {"a": 5.037, "c": 4.881}, "sites": [["Sc", "1a", 0, 0, 0], ["Au", "2c", "1/3", "2/3", 0], ["Au", "3g", 0.3273, 0, 0.5]], "relaxed_in": "r²SCAN", "starting_structure": "a calculated one from the Alexandria database"}, "ground_state": {"method": "r²SCAN", "program": "dft", "energy_above_hull_meV_per_atom": 71, "magnetic_order": "none"}, "notes_on_the_results": {"notes": ["The free electrons' plasma energy is 5.56 eV (4.9 across c and 6.7 along c). The plasmon is given for light polarised along c, where the crystal conducts best. That polarisation's ε₁ first rises through zero at 2.25 eV, but with an ε₂ of 9.8 that is too damped to count as a plasmon. The lowest zero that is sharp, or has little loss, is the plasmon at 10.02 eV.", "Up to 8 eV, the mean ε₂ of the transitions between bands has local peaks of 17 at 3.0 eV and 8.8 at 5.2 eV. For light polarised along c, the ε₂ of the transitions between bands is already over 1 at 0.3 eV, the lowest energy that is looked at, so no onset is given. A clear window, in which it stays under 1 just above the plasmon, is looked for only where the plasmon lies under 5 eV.", "At 633 nm, by axis, ε is 1.8 + 15i across c and −1.8 + 10i along c.", "Between 0.5 and 5 eV, a small sphere of it in water absorbs with its most prominent peak at 4.70 eV, where its cross-section for each volume is 70 μm² per μm³ and ε is −1.9 + 6.6i for the polarisation that absorbs most. The sphere's plasmon needs ε₁ near −3.5 and a small ε₂.", "From 1.76 eV to 2.24 eV, ε₁ is negative for one polarisation and positive for another, and that is the widest of several such stretches. But to count as hyperbolic it has to be larger in size than ε₂ in both, and no such range is 0.05 eV wide. Within that stretch it comes nearest at 1.96 eV, where ε is 1.8 + 16i across c and −1.8 + 10i along c.", "The remaining notes are on the crystal's structure and ground state.", "Another structure of this formula, one from Alexandria in space group C2/m, lies 7 meV per atom below the crystal."]}, "run_times": {"this_property": ["r²SCAN single point with independent-particle optics (6 atoms, 9×9×9 k-mesh, 93 bands, k·p interpolation between the k-points): 61 s on 4 vCPUs (Intel Xeon)."]}}